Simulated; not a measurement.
{"formula": "Mn3Co4Ga", "space_group": "I4/mmm", "property": "surface energy and work function", "of": {"face": "(0 0 1)", "terminations": ["2 Co, with 2 Mn at 1.39 Å beneath it as cut", "MnGa, with 2 Co at 1.47 Å beneath it as cut"]}, "method": {"name": "r²SCAN on a slab", "program": "dft", "known_error": "In our r²SCAN tests on four faces of Fe and Ni, work functions were 0.25 to 1.0 eV too low, and Fe's mean surface energy matched measurement; other magnets' are untested."}, "notes": ["The slab was started in the crystal's magnetic order, and no other was tried at the face.", "The surface stress is rough: in our test on one face of a metal, it went from 0.8 to 1.9 N/m with the mesh and the thickness.", "The moments are sizes, for each element's outermost atoms, however deep those lie. Each is within a sphere whose radius is about 0.4 of its atom's shortest bond, so a change in that bond at the face changes the value by that alone.", "The cut breaks 25.0 Co–Ga (2.48 Å), 25.0 Mn–Co (2.48 Å), 6.2 Mn–Ga (2.84 Å) and 6.2 Mn–Mn (2.87 Å) bonds per nm², for the two new faces together.", "The slab's two sides differ, so its energy and stress are their means, and any pair of numbers is in the order of the terminations.", "The slab is bare and stoichiometric. A learned potential (PET-OMat) chose its cut and starting positions, from which r²SCAN relaxed it, with its middle held. A reconstruction may have been missed, and no other thickness was tried.", "The remaining notes are on the crystal's structure and ground state.", "r²SCAN puts the magnetic metals Cr, Fe and Co too low in energy beside many of their compounds, so one that has been made can seem unstable, most of all where that element is among its competing phases.", "r²SCAN can give a metal moments that are too large, or that the real one lacks, and can choose the wrong order.", "r²SCAN's large moments on Mn made several metals' volumes over 5% too large in our tests."], "structure": {"cell": {"a": 4.003, "c": 11.417}, "sites": [["Mn", "2a", 0, 0, 0], ["Mn", "4e", 0, 0, 0.2513], ["Co", "8g", 0, 0.5, 0.1286], ["Ga", "2b", 0, 0, 0.5]], "relaxed_in": "r²SCAN", "starting_structure": "a calculated one from the Alexandria database", "slab": {"atoms": 16, "thickness_A": 11.4, "surface_cell": {"a": 4.0, "b": 4.0, "gamma": 90.0}}}, "values": {"mean_surface_energy_J_per_m2": 1.98, "work_function_eV": [4.2, 3.89], "mean_tensile_surface_stress_averaged_over_directions_N_per_m": 2.1, "outer_atoms_move_out_from_slab_middle_A": [{"Co": 0.23}, {"Mn": 0.04, "Ga": -0.05}], "moment_within_spheres_of_topmost_atoms_μB": [{"Co": 2.06, "Mn": 3.27}, {"Co": 1.33, "Mn": 3.75}], "their_moment_within_spheres_in_the_crystal_μB": [{"Co": 1.0, "Mn": 2.84}, {"Co": 1.0, "Mn": 3.12}]}, "ground_state": {"method": "r²SCAN", "program": "dft", "energy_above_hull_meV_per_atom": 46, "magnetic_order": "ferromagnetic"}, "run_times": {"this_property": ["The learned potential PET-OMat, first guess at the structure, which DFT may not use (8 atoms): 8 s on 4 vCPUs (Intel Xeon).", "The learned potential PET-OMat, screening and relaxations of candidate slabs, 3 runs (at most 96 atoms): from 26 s (1 face) to 2.1 min (14 faces) on 16 vCPUs, summing to 3.0 min.", "r²SCAN relaxation in a fixed cell (16 atoms, 81 k-points, spin-polarised, cell with vacuum, 7 steps): 97 s on 4 vCPUs (Intel Xeon 6975P-C).", "r²SCAN relaxation in a fixed cell (32 atoms, 49 k-points, spin-polarised, cell with vacuum, 5 steps): 63 s on 16 vCPUs (AMD EPYC).", "r²SCAN single point, 3 runs (spin-polarised): from 67 s (8 atoms, 2,352 k-points) to 2.1 min (8 atoms, 2,300 k-points) on 4 vCPUs, summing to 4.5 min.", "r²SCAN single point (32 atoms, 100 k-points, spin-polarised, cell with vacuum): 95 s on 16 vCPUs (AMD EPYC).", "r²SCAN relaxation in a fixed cell, 3 runs (spin-polarised, cell with vacuum): from 2.5 min (24 atoms, 81 k-points, 7 steps) to 15 min (48 atoms, 30 k-points, 9 steps) on 16 vCPUs (AMD EPYC), summing to 20 min.", "r²SCAN single point, 6 runs (spin-polarised): from 53 s (8 atoms, 3,528 k-points) to 7.7 min (48 atoms, 63 k-points, cell with vacuum) on 16 vCPUs (AMD EPYC), summing to 17 min.", "Together these used 12 vCPU-hours.", "These runs were for 5 cuts of its faces together."]}}